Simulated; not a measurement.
{"material": "amorphous Hf₅₄Si₂₄Al₁₁Ti₁₁ oxide", "nominal_atomic_percent": {"Al": 3.74, "Hf": 18.34, "O": 66.04, "Si": 8.15, "Ti": 3.74}, "how_its_cells_were_made": "The learned potential PET-MAD-S 1.6 cooled 6 melts of about 100 atoms (starting temperature 4000 to 4500 K) at 87 to 99 K/ps, with its pressure corrected to DFT's, to 45% of their starting temperature, and then to 300 K in a few ps. VASP, in r²SCAN+rVV10 without spin, then relaxed each glass's atoms and volume at 0 K. Springs kept the hot anions from pairing. So fast a quench leaves more disorder than a real glass has, and the composition may really crystallise or unmix.", "cell": "Number 1 of 6. One cell's values scatter about the glass's.", "atoms_in_the_cell": {"Al": 4, "Hf": 18, "O": 66, "Si": 8, "Ti": 4}, "structure": {"method": "A learned potential's quench, last relaxed in r²SCAN+rVV10 by our DFT code.", "cubic_cell_side_angstrom": 10.759, "positions_angstrom": {"Al": [[5.98, 0.38, 4.37], [9.7, 2.04, 2.77], [7.64, 9.15, 5.4], [1.68, 7.87, 3.06]], "Hf": [[6.54, 6.2, 1.58], [10.12, 5.91, 8.2], [10.27, 2.38, 9.84], [4.78, 3.42, 0.73], [3.26, 0.8, 2.0], [9.09, 4.05, 5.35], [7.33, 4.5, 9.08], [6.69, 6.06, 6.09], [7.21, 7.96, 8.91], [1.16, 3.39, 7.02], [4.15, 5.59, 8.31], [2.96, 6.16, 5.56], [4.41, 8.4, 0.38], [10.27, 7.21, 5.18], [2.72, 9.35, 5.89], [10.44, 9.55, 8.19], [9.17, 10.29, 0.34], [3.63, 2.27, 4.65]], "O": [[6.21, 9.27, 4.28], [3.27, 7.33, 7.36], [1.78, 0.06, 0.92], [8.06, 2.4, 6.59], [2.31, 8.28, 1.33], [6.6, 0.82, 2.82], [5.56, 1.96, 5.45], [4.47, 1.05, 8.72], [3.91, 3.89, 9.51], [4.15, 2.58, 2.54], [0.97, 9.0, 9.9], [8.5, 6.18, 9.39], [1.46, 2.08, 8.65], [8.88, 8.95, 9.44], [8.95, 5.85, 4.4], [10.5, 9.26, 1.39], [10.02, 7.72, 7.23], [8.44, 3.08, 9.72], [2.79, 6.49, 3.37], [8.63, 2.46, 4.09], [3.66, 9.43, 9.5], [9.48, 1.39, 1.14], [6.02, 3.61, 7.69], [1.77, 9.62, 3.52], [4.04, 8.01, 4.86], [2.22, 4.52, 1.77], [10.1, 0.41, 9.5], [0.12, 7.09, 3.21], [3.33, 1.97, 0.27], [6.9, 4.18, 5.24], [6.05, 1.95, 0.53], [1.54, 7.67, 5.28], [1.95, 1.51, 3.48], [6.16, 7.58, 10.68], [3.65, 6.88, 9.89], [9.14, 8.7, 4.75], [4.71, 5.1, 2.08], [7.23, 8.0, 6.7], [10.53, 5.51, 1.1], [6.1, 9.6, 8.75], [4.17, 0.34, 4.04], [4.77, 5.65, 6.23], [4.28, 10.02, 6.88], [10.66, 3.54, 2.83], [10.29, 0.62, 3.84], [1.52, 0.15, 5.64], [6.19, 4.8, 10.74], [10.61, 3.97, 8.52], [2.8, 2.44, 6.36], [0.73, 3.12, 0.37], [10.49, 2.59, 5.89], [7.48, 0.15, 5.42], [2.53, 4.92, 7.15], [3.24, 4.34, 4.33], [0.06, 5.23, 6.17], [8.35, 5.13, 7.08], [5.05, 7.84, 2.27], [6.11, 6.24, 8.25], [1.6, 9.2, 7.57], [8.18, 7.38, 1.78], [7.26, 10.27, 0.6], [1.1, 6.56, 8.94], [7.91, 4.93, 2.14], [4.78, 10.41, 1.19], [6.27, 6.69, 4.14], [9.75, 10.71, 6.77]], "Si": [[3.27, 5.05, 2.84], [1.19, 9.35, 0.71], [6.55, 2.96, 6.29], [0.62, 4.21, 1.53], [4.66, 10.22, 8.43], [5.33, 7.98, 3.87], [6.24, 0.53, 1.3], [1.09, 0.25, 4.11]], "Ti": [[9.29, 6.13, 2.37], [9.1, 1.12, 5.56], [3.18, 2.18, 9.25], [2.27, 7.89, 8.87]]}}, "density": {"method": "The volume that VASP's r²SCAN+rVV10 gave after the learned potential's quench.", "known_error": "It was 4% from the measured density (root mean square) in 45 oxide glasses and dense films.", "g_per_cm3": 6.39}, "thermal_conductivity": {"method": "Calculated by the harmonic theory of Allen and Feldman, in r²SCAN+rVV10 without spin, by our plane-wave PAW DFT code. That relaxed the cell's atoms again at its volume, to 0.003 eV/Å, and found its force constants by perturbation theory, at 500 eV and Γ. They were interpolated to 4×4×4 wavevectors, with the long-ranged forces of the Born charges. A mode's diffusivity sums its couplings to the others by the heat flux, and we gave that sum's delta function a Gaussian's standard deviation of 1.3 meV, which is four spacings of the lower half of the modes. The modes have Bose–Einstein statistics, and the structure is frozen at every temperature. Anharmonicity, the long free paths of sound waves, any electrons' heat and a film's interfaces are left out.", "known_error": "It usually reads low, and it failed its check on films. For about 55 bulk oxide glasses at room temperature, it gave a median 0.8 of the measured value, and 0.65 to 1.1 for eight in ten. About a quarter of those were measured as diffusivities, which we multiplied by our own heat capacities. For 19 oxide and nitride films the median was 0.8 too, but that range was 0.5 to 1.6, and it predicted the changes between one laboratory's films no better than assuming none. In–Zn and In–Ga–Zn oxides read 0.45 to 0.75, and no oxide of Hf or Zr could be checked. Other temperatures are nearly unchecked, and the cold values can be much lower still, as Si₃N₄'s was at 100 K.", "at_300_k_w_per_m_k": 0.727, "along_x_y_and_z_at_300_k_w_per_m_k": [0.735, 0.757, 0.689], "by_temperature_w_per_m_k": {"100 K": 0.349, "150 K": 0.486, "200 K": 0.591, "250 K": 0.669, "300 K": 0.727, "400 K": 0.803, "500 K": 0.848, "600 K": 0.875}}, "dielectric_response": {"method": "Perturbation theory in r²SCAN+rVV10 by our DFT code, on a shifted 2×2×2 mesh, with the ions' part from the harmonic modes at Γ. One soft mode can dominate that part in a cell.", "known_error": "These weren't themselves checked against measurements. In 356 oxide cells both constants were a median 2% above those of a method in VASP, whose static constant erred by about 25% against measured oxides. That one was 1.6 to 1.8 times too high for five of nine films with much La or Zr, and only 0.4 to 0.6 of the four highest measured constants, those of Nb₂O₅, SrTa₂O₆, LaLuO₃ and a bismuth borate.", "electronic_dielectric_constant": 3.69, "static_dielectric_constant": 14.0, "mean_born_charges_e": {"Al": 3.08, "Hf": 4.82, "O": -2.2, "Si": 3.51, "Ti": 4.45}}, "run_times": ["r²SCAN+rVV10 relaxation, perturbation theory with a field and Allen–Feldman sums in our DFT code (100 atoms): 594 s on 16 vCPUs (AMD EPYC)."]}